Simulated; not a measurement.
{"series": "Reduction of V(V) with 3 × fluoride, at a net charge of q, to V(IV), with a proton for each electron", "what_changes": "the net charge q, by protons", "about": "These values are gathered from the members' own records, and the series may have further members that aren't given here. A pair of members is compared in the methods that have both. The methods disagree on it if two put it in opposite orders, each by more than any stated margin, and it's otherwise too close to tell if one is within that margin. Signs are counted likewise. A percentage is null where the mean size is within the margin. Agreement between methods doesn't show that they're right.", "quantities": [{"quantity": "standard potential against the hydrogen electrode, in V, with no outer waters", "methods_and_checks": ["Single points in def2-TZVPD and SMD water, with any CCSD(T) in a local approximation (DLPNO) and near its basis limit, on B3LYP-D4's structures and vibrations of the lowest forms that a learned potential proposed, at 25 °C. Each species' form was chosen by ωB97M-V, allowing for outer waters, and so needn't be its lowest without them, or in another method. Against 76 potentials that were measured, or follow from measured constants, ωB97M-V's values with no outer waters were 0.47 V off on average (83% of their mean size), with a mean error of +0.43. The other methods' average misses were: PBE0-D3(BJ) 0.36, r²SCAN-D4 0.27, LC-ωPBE-D3(BJ) 0.44, CCSD(T) 0.29 (on 12). Between like-charged cases that differ only in the ion or the ligand, the 104 changes were off by 29% of their measured mean size, and 99% of the 83 of 0.2 V or more had the right sign. Within one oxidation state, the 46 changes were off by 18% of their measured mean size, and 100% of the 35 of 0.2 V or more had the right sign. The check of ωB97M-V, whose marks were 0.3 V, 50% and 85%, was missed."], "members": [{"member": "q = +1", "note": "[VOF₂(HF)(H₂O)₂]⁺ + H⁺ + e⁻ ⇌ [VF₃(H₂O)₃]⁺.", "ωB97M-V": 1.62, "PBE0-D3(BJ)": 1.53, "r²SCAN-D4": 1.04, "LC-ωPBE-D3(BJ)": 1.59}, {"member": "q = 0", "note": "[VOF₃(H₂O)₂] + H⁺ + e⁻ ⇌ [VF₃(OH)(H₂O)₂]. Its record lists a doubt.", "ωB97M-V": 0.94, "PBE0-D3(BJ)": 0.84, "r²SCAN-D4": 0.29, "LC-ωPBE-D3(BJ)": 0.89}, {"member": "q = −1", "note": "[VOF₃(OH)(H₂O)]⁻ + H⁺ + e⁻ ⇌ [VOF₃(H₂O)]⁻ + H₂O.", "ωB97M-V": 1.23, "PBE0-D3(BJ)": 1.08, "r²SCAN-D4": 0.39, "LC-ωPBE-D3(BJ)": 1.27}, {"member": "q = −2", "note": "[VO₂F₃]²⁻ + H⁺ + e⁻ ⇌ [VOF₃(OH)]²⁻.", "ωB97M-V": 0.93, "PBE0-D3(BJ)": 0.76, "r²SCAN-D4": 0.18, "LC-ωPBE-D3(BJ)": 0.91}], "agreement": {"margin": 0.05, "all methods": {"on_each_member's_sign": {"agree": 4, "disagree": 0}, "on_each_pair's_order": {"agree": 5, "disagree": 0, "too_close_to_tell": 1}}, "PBE0-D3(BJ) against ωB97M-V": {"on_each_member's_sign": {"agree": 4, "disagree": 0}, "on_each_pair's_order": {"agree": 5, "disagree": 0, "too_close_to_tell": 1}, "mean_difference": -0.128, "mean_absolute_difference_as_percent_of_the_mean_size": 10.8, "mean_absolute_difference_in_changes_between_members_as_percent_of_their_mean_size": 12.3}, "r²SCAN-D4 against ωB97M-V": {"on_each_member's_sign": {"agree": 4, "disagree": 0}, "on_each_pair's_order": {"agree": 5, "disagree": 0, "too_close_to_tell": 1}, "mean_difference": -0.705, "mean_absolute_difference_as_percent_of_the_mean_size": 59.7, "mean_absolute_difference_in_changes_between_members_as_percent_of_their_mean_size": 37.3}, "LC-ωPBE-D3(BJ) against ωB97M-V": {"on_each_member's_sign": {"agree": 4, "disagree": 0}, "on_each_pair's_order": {"agree": 5, "disagree": 0, "too_close_to_tell": 1}, "mean_difference": -0.015, "mean_absolute_difference_as_percent_of_the_mean_size": 3.0, "mean_absolute_difference_in_changes_between_members_as_percent_of_their_mean_size": 11.9}}}, {"quantity": "standard potential against the hydrogen electrode, in V, with 12 outer waters", "methods_and_checks": ["Single points in def2-TZVPD and SMD water, with any CCSD(T) in a local approximation (DLPNO) and near its basis limit, on B3LYP-D4's structures and vibrations of the lowest forms that a learned potential proposed, at 25 °C. Any CCSD(T) has ωB97M-V's outer waters. All methods share their arrangements, which scatter by about 6 kJ/mol a solute, so small differences between members may be chance. Against 76 potentials that were measured, or follow from measured constants, ωB97M-V's values with 12 outer waters were 0.20 V off on average (34% of their mean size), with a mean error of +0.12. The other methods' average misses were: PBE0-D3(BJ) 0.19, r²SCAN-D4 0.31, CCSD(T) 0.08 (on 12). Between like-charged cases that differ only in the ion or the ligand, the 104 changes were off by 35% of their measured mean size, and 96% of the 83 of 0.2 V or more had the right sign. Within one oxidation state, the 46 changes were off by 14% of their measured mean size, and 100% of the 35 of 0.2 V or more had the right sign. The check of ωB97M-V, whose marks were 0.3 V, 50% and 85%, was passed."], "members": [{"member": "q = 0", "note": "[VOF₃(H₂O)₂] + H⁺ + e⁻ ⇌ [VF₃(OH)(H₂O)₂]. Its record lists a doubt.", "ωB97M-V": 0.95, "PBE0-D3(BJ)": 0.79, "r²SCAN-D4": 0.25}, {"member": "q = −1", "note": "[VOF₃(OH)(H₂O)]⁻ + H⁺ + e⁻ ⇌ [VOF₃(H₂O)]⁻ + H₂O.", "ωB97M-V": 1.36, "PBE0-D3(BJ)": 1.3, "r²SCAN-D4": 0.63}, {"member": "q = −2", "note": "[VO₂F₃]²⁻ + H⁺ + e⁻ ⇌ [VOF₃(OH)]²⁻.", "ωB97M-V": 1.01, "PBE0-D3(BJ)": 0.84, "r²SCAN-D4": 0.27}], "agreement": {"margin": 0.05, "all methods": {"on_each_member's_sign": {"agree": 3, "disagree": 0}, "on_each_pair's_order": {"agree": 2, "disagree": 0, "too_close_to_tell": 1}}, "PBE0-D3(BJ) against ωB97M-V": {"on_each_member's_sign": {"agree": 3, "disagree": 0}, "on_each_pair's_order": {"agree": 2, "disagree": 0, "too_close_to_tell": 1}, "mean_difference": -0.13, "mean_absolute_difference_as_percent_of_the_mean_size": 11.7, "mean_absolute_difference_in_changes_between_members_as_percent_of_their_mean_size": 26.8}, "r²SCAN-D4 against ωB97M-V": {"on_each_member's_sign": {"agree": 3, "disagree": 0}, "on_each_pair's_order": {"agree": 2, "disagree": 0, "too_close_to_tell": 1}, "mean_difference": -0.723, "mean_absolute_difference_as_percent_of_the_mean_size": 65.4, "mean_absolute_difference_in_changes_between_members_as_percent_of_their_mean_size": 9.8}}}]}